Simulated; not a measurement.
{"title": "Selective deposition: a molecule's loss from a full layer of SiMe₃(NMe₂) [(dimethylamino)trimethylsilane] on amorphous Ta₂O₅ with 4.7 OH per nm², by H₂ [hydrogen]", "notation": "A star marks what is bound to the surface. Where an atom or a bond is called the face's, it may be the layer's.", "scope": "Only a few sorts of loss were searched, and “the by-product” is whatever leaves the layer. No other isomer of what leaves was searched.", "series": [{"series": "Selective deposition: a molecule's loss from a layer of SiMe₃(NMe₂) [(dimethylamino)trimethylsilane] on each surface, by H₂ [hydrogen]", "what_changes": "the surface"}, {"series": "Selective deposition: a molecule's loss from a layer of each inhibitor on amorphous Ta₂O₅ with 4.7 OH per nm², by H₂ [hydrogen]", "what_changes": "the inhibitor"}, {"series": "Selective deposition: a molecule's loss from a layer of SiMe₃(NMe₂) [(dimethylamino)trimethylsilane] on amorphous Ta₂O₅ with 4.7 OH per nm², by each co-reactant", "what_changes": "the co-reactant"}], "method": {"slab": "The slab was cut from a glass that the learned potential PET-MAD-S 1.6 quenched from the melt, and that r²SCAN+rVV10 relaxed to zero stress. Its lower part is held, and carries three split water molecules. That potential placed the water, and annealed the slab, and r²SCAN+rVV10 then chose among several forms. It carries a layer of SiC₃H₉ from SiMe₃(NMe₂), held by Si–O bonds, in place of some of the face's H (SiMe₃(NMe₂) + H* → SiC₃H₉* + C₂H₇N), with 5 in the cell, or 3.9 per nm². Learned potentials proposed that packing, and it's full by our own criterion. For each sort of loss up to three molecules were tried, from the half that the potential finds better held (or the nearest pairs, for a disulfide), and the easiest is given. A weaker one may go sooner, and the last ones later. For this record DFT relaxed all but the 49 held atoms of the slab's 162 (Ta₂₄Si₅C₁₅H₅₂O₆₆), in a periodic cell of 11.13 by 11.42 Å at 92° (1.27 nm²) that is 32.5 Å high.", "dft": "Plane-wave PAW DFT, with a cutoff of 540 eV (around which the plane waves fade out), the Γ point alone, Gaussian smearing of 0.01 eV and a dipole correction. Each gas is one molecule in a box, at the same cutoff. Structures were converged on r²SCAN+rVV10's own forces, to 0.03 eV/Å unless a doubt says otherwise, by our optimiser, in which a learned potential only chooses the next point. Each energy is then a single point with a search for lower electronic states, magnetic ones included. The values in HSE06-D3(BJ), optB88-vdW, rev-vdW-DF2 and ωB97M-V are such single points on r²SCAN+rVV10's structures, and not those methods' own minima or saddles.", "search_for_poses": "The bound state is the lowest unreacted one that the searches for reactions met, so only places near the reacting sites were tried.", "search_for_reactions": "The sorts of reaction were chosen by rule, from the molecule's groups and the face's sites. Each was searched with the potential PET-MAD (PET-MAD-S 1.6, learned from r²SCAN without spin), with D3(BJ) added, from many docked starts at a few sites of each kind, by climbing from half-made bonds and by driving them. DFT followed the likeliest paths of the likeliest sorts, going by their tops and by how firmly their products are held. A product is its own path's, and a lower one may lie at another site. A saddle has a negative curvature in DFT, and was followed down on both sides. No barrier was searched for between the gas, the bound state and a path's own start. A lower path, or another reaction altogether, may exist.", "warnings": "The optimiser's points go through the program's interface for dynamics, which can warn of a trajectory's energy whenever the search jumps to an unrelated structure. A real change of electronic state at a given structure shows against its single point, and is then listed as a doubt.", "states": "All of these are r²SCAN+rVV10's, unless a key names another method. An atom's number is its place in the cell, and a bonded neighbour is any atom within about 1.3 times the sum of the covalent radii, which at a saddle can be a mere contact. Energies count from the surface before the step, with any arriving gas far away. An imaginary wavenumber is from DFT's curvature along a direction that the optimiser's model gave, so its size is a lower limit. A slab's gap and edges are those of the whole thin slab at its k-points, surface states and underside included, so they aren't the material's own. Where a molecule has no bound empty level, its LUMO is a state of its box. The dipole is the whole cell's, and is positive where its positive end is on top. Lists of vibrations hold the other atoms still, and so can give a smaller imaginary one. Positions are those of the molecule and the atoms that hold it, with the vacuum along +z."}, "known_errors": ["This method's transition states missed our check against measurements: r²SCAN+rVV10 put 18 of 19, mostly of small molecules on silicon and metals, lower against the gas than experiments do, and was off by 0.38 eV on average (76% of their mean size, or 3.7 decades in a rate at 250 °C), and rev-vdW-DF2 by 0.30 eV (59%). A second check judged r²SCAN+rVV10's mean errors by pass marks that we fixed beforehand. Its measurements are mostly of small molecules, and its desorptions mostly of weakly bound ones, near 200 K. The 55 free-energy barriers to desorption from metals were 22% off, mostly too high, which passes, but is no better than guessing one value for all (rev-vdW-DF2 was 30% off, mostly too low, and misses). Without Au and Ag r²SCAN+rVV10's error is 32%, which would miss. The 31 on bare oxides and graphite were 18% off, which passes (rev-vdW-DF2 was 29% off, and misses). The 20 prefactors of desorption were 1.5 decades off, mostly too high, which only just passes, but is no better than guessing one value for all. The 16 free-energy barriers to a first reaction on metals were 26% off, mostly too low, which misses (rev-vdW-DF2 was 26% off, mostly too low, and misses). The 14 free-energy barriers to a layer's decomposition on metals were 51% off, mostly too high, which misses, and is no better than guessing one value for all (rev-vdW-DF2 was 50% off, and misses). The worst was four times too high, in a perfect layer that left its fragments no free site, and 3 more layers gave no value. The 10 chances that a precursor reacts at a collision were 4.2 decades off, too high in 8, which misses, and is no better than guessing one value for all (rev-vdW-DF2 was 4.0 decades off, too high in 8, and misses). About half of those references are our estimates from the dose that saturates a face, whereas the calculation is for its best site. The 12 chances that H₂ or CH₄ reacts at a collision with a metal were 1.6 decades off, too high in 12, which passes (rev-vdW-DF2 was 1.0 decades off, too high in 10, and passes). The 43 full layers' densities were 27% off, which misses. On metals the outcome was right for 42 of 43 molecules that react on heating, and 18 of 27 that leave whole, which misses. Another 5 of its slowest cases hadn't ended. No rate was checked for a precursor of Mo, Ru or Hf, on a native oxide, or for any precursor on a layer.", "Outside the rates, energies are electronic ones, extrapolated to no smearing, with no zero-point, thermal or entropy terms and no spin–orbit coupling. They hold for this slab and coverage, and the slab's size wasn't varied for this case.", "The layer is one small, perfect patch, and its neighbours' rearranging adds noise to every energy. A molecule beside a gap, a step or an earlier loss may go much sooner. One that has made further bonds to the face or to its neighbours, which this layer leaves out, may go much later.", "These are calculated steps on ideal slabs, and no forecast of whether or where a film grows, even where the methods agree. A rule that we built on such steps called 22 of 50 published cases of selective deposition rightly (44%), where always saying “no selectivity” gets 25.", "The Ta₂O₅ slab isn't in its lowest form. The values here count from the slab as it was prepared, unless they say otherwise."], "doubts": ["This is one patch of 1.3 nm² of one glass, whose sites differ from each other and from other patches'.", "Some of these results are doubtful; see the notes after them."], "binding": {"value": {"quantity": "adsorption energy, which is negative where it binds. With its sign turned it's the barrier to desorption, if none lies in the way of adsorption", "eV": {"r²SCAN+rVV10": -0.06, "HSE06-D3(BJ)": -0.07, "optB88-vdW": -0.1, "rev-vdW-DF2": -0.07, "ωB97M-V": -0.09}, "agreement": "The slab's 5 methods with dispersion agree on the sign, and span 0.04 eV, about a value near zero."}, "held_by": "no bond or hydrogen bond, going by distances", "shortest_distances_Å": {"its H to the face's H": 2.67}, "states": {"the surface alone": {"bonded_neighbours_Å": {"H136": "C133 1.09", "H149": "C146 1.09"}, "bader_charges_e": {"H136": 0.0, "H149": 0.01}, "gap_eV": {"r²SCAN+rVV10": 3.76, "HSE06-D3(BJ)": 4.76}, "band_edges_from_the_vacuum_eV": {"r²SCAN+rVV10": {"highest_filled": -6.35, "lowest_empty": -2.59}, "HSE06-D3(BJ)": {"highest_filled": -7.01, "lowest_empty": -2.25}}, "dipole_e_Å": 0.59}, "the free molecule": {"bonded_neighbours_Å": {"H163": "H164 0.74", "H164": "H163 0.74"}, "bader_charges_e": {"H163": 0.0, "H164": 0.0}, "homo_lumo_gap_eV": {"r²SCAN+rVV10": 10.91, "HSE06-D3(BJ)": 11.49}}, "the bound molecule": {"bonded_neighbours_Å": {"H136": "C133 1.09", "H149": "C146 1.09", "H163": "H164 0.74", "H164": "H163 0.74"}, "bader_charges_e": {"H136": 0.0, "H149": 0.01, "H163": 0.0, "H164": 0.0, "sum over the atoms from the gas": 0.0}, "gap_eV": {"r²SCAN+rVV10": 3.75, "HSE06-D3(BJ)": 4.77}, "dipole_e_Å": 0.6}}, "vibrations": {"method": "r²SCAN+rVV10, harmonic, with imaginary wavenumbers written as negative", "moving_atoms": "H2", "zero_point_energy_less_the_reactants_eV": 0.04, "wavenumbers_per_cm": [4390, 167, 160, 144, 97, 91]}, "positions_Å": "C133 10.56 1.09 17.25; H136 11.44 1.19 17.89; C146 16.30 2.13 19.45; H149 15.34 1.63 19.27; H163 12.87 1.98 20.25; H164 12.14 2.12 20.28"}, "reactions": [{"sort": "the group's replacement by the co-reactant", "equation": "C₃H₉OSi* + H₂ → C₃H₁₀OSi + H*", "reacting_bonds": {"where_the_path's_search_began": "at a Ta atom bonded to six O, for the first molecule that was tried", "bonds_to_form": ["H164–O79", "H163–Ta77"], "bonds_to_break": ["H163–H164"], "bonds_free_to_break_or_stay": ["O79–Ta62", "O79–Ta77"]}, "outcome": "One saddle was found on the path. The product has a lower form, which a learned potential found and DFT relaxed, and the way to it wasn't calculated.", "values": [{"quantity": "barrier, from the bound molecule to the highest saddle", "eV": {"r²SCAN+rVV10": 1.6, "HSE06-D3(BJ)": 1.54, "optB88-vdW": 1.72, "rev-vdW-DF2": 1.62, "ωB97M-V": 1.79}, "agreement": "The slab's 5 methods with dispersion span 0.25 eV, or 16% of r²SCAN+rVV10's value."}, {"quantity": "energy of the highest saddle, from the reactants apart", "eV": {"r²SCAN+rVV10": 1.53, "HSE06-D3(BJ)": 1.46, "optB88-vdW": 1.62, "rev-vdW-DF2": 1.55, "ωB97M-V": 1.71}, "agreement": "The slab's 5 methods with dispersion agree on the sign, and span 0.25 eV, or 16% of r²SCAN+rVV10's value."}, {"quantity": "reaction energy with all the products on the surface, from the reactants apart", "eV": {"r²SCAN+rVV10": 1.5, "HSE06-D3(BJ)": 1.39, "optB88-vdW": 1.59, "rev-vdW-DF2": 1.52, "ωB97M-V": 1.59}, "agreement": "The slab's 5 methods with dispersion agree on the sign, and span 0.20 eV, or 13% of r²SCAN+rVV10's value."}, {"quantity": "reaction energy with the by-product in the gas, from the reactants apart", "eV": {"r²SCAN+rVV10": 2.2, "HSE06-D3(BJ)": 2.12, "optB88-vdW": 2.25, "rev-vdW-DF2": 1.9, "ωB97M-V": 2.29}, "agreement": "The slab's 5 methods with dispersion agree on the sign, and span 0.39 eV, or 18% of r²SCAN+rVV10's value."}, {"quantity": "the same, with the product in its settled form", "eV": {"r²SCAN+rVV10": 1.68, "HSE06-D3(BJ)": 1.55, "optB88-vdW": 1.73, "rev-vdW-DF2": 1.38, "ωB97M-V": 1.84}, "agreement": "The slab's 5 methods with dispersion agree on the sign, and span 0.46 eV, or 27% of r²SCAN+rVV10's value."}, {"quantity": "desorption energy of the by-product, which includes the surface's relaxation afterwards, with no barrier searched for", "eV": {"r²SCAN+rVV10": 0.7, "HSE06-D3(BJ)": 0.73, "optB88-vdW": 0.66, "rev-vdW-DF2": 0.37, "ωB97M-V": 0.7}, "agreement": "The slab's 5 methods with dispersion agree on the sign, and span 0.36 eV, or 51% of r²SCAN+rVV10's value."}], "states": [{"state": "the path's start", "is": "a minimum", "energy_eV": 0.25, "lengths_Å": {"H164–O79": 3.63, "H163–Ta77": 3.53, "H163–H164": 0.75, "O79–Ta62": 2.13, "O79–Ta77": 2.19}}, {"state": "the saddle", "is": "a saddle", "energy_eV": 1.53, "lengths_Å": {"H164–O79": 1.23, "H163–Ta77": 1.97, "H163–H164": 0.94, "O79–Ta62": 2.07, "O79–Ta77": 3.34}, "angles_deg": {"H163–H164–O79": 175, "Ta62–O79–H164": 109, "Ta77–O79–H164": 32, "H164–H163–Ta77": 105, "O79–Ta77–H163": 38}, "imaginary_wavenumber_per_cm": 340, "bonded_neighbours_Å": {"Ta62": "O67 1.84, O52 1.86, O71 1.91, O47 1.96, O79 2.07", "Ta77": "O69 1.83, O94 1.91, O68 1.92, O67 2.00, O84 2.10, H163 1.97", "O79": "H164 1.23, Si124 1.66, Ta62 2.07", "H163": "H164 0.94, Ta77 1.97", "H164": "H163 0.94, O79 1.23"}, "bader_charges_e": {"Ta62": 2.99, "Ta77": 2.99, "O79": -1.45, "H163": -0.44, "H164": 0.43}, "gap_eV": {"r²SCAN+rVV10": 3.67, "HSE06-D3(BJ)": 4.64}, "dipole_e_Å": 0.64}, {"state": "the path's end", "is": "a minimum", "energy_eV": 1.5, "lengths_Å": {"H164–O79": 1.06, "H163–Ta77": 1.89, "H163–H164": 1.14, "O79–Ta62": 2.16, "O79–Ta77": 3.35}, "bonded_neighbours_Å": {"Ta62": "O67 1.83, O52 1.85, O71 1.90, O47 1.94, O79 2.16", "Ta77": "O69 1.85, O94 1.90, O68 1.92, O67 2.02, O84 2.12, H163 1.89", "O79": "H164 1.06, Si124 1.67, Ta62 2.16", "H163": "Ta77 1.89", "H164": "O79 1.06"}, "bader_charges_e": {"Ta62": 2.98, "Ta77": 2.97, "O79": -1.46, "H163": -0.51, "H164": 0.54}, "gap_eV": {"r²SCAN+rVV10": 3.66, "HSE06-D3(BJ)": 4.62}, "dipole_e_Å": 0.63}, {"state": "the surface after the step", "is": "a minimum", "lengths_Å": {"H163–Ta77": 1.83}, "bonded_neighbours_Å": {"Ta62": "O67 1.82, O52 1.85, O71 1.87, O47 1.88, O51 2.57", "Ta77": "H163 1.83, O94 1.89, O69 1.91, O68 1.92, O67 2.02, O84 2.17", "H163": "Ta77 1.83"}, "bader_charges_e": {"Ta62": 2.92, "Ta77": 2.94, "H163": -0.51}, "gap_eV": {"r²SCAN+rVV10": 3.24, "HSE06-D3(BJ)": 4.15}, "band_edges_from_the_vacuum_eV": {"r²SCAN+rVV10": {"highest_filled": -6.04, "lowest_empty": -2.8}, "HSE06-D3(BJ)": {"highest_filled": -6.64, "lowest_empty": -2.49}}, "dipole_e_Å": 0.45, "other_bonds_since_the_reactants": "O51–Ta62 formed"}, {"state": "the leaving gas", "is": "a molecule of SiC₃H₁₀O", "lengths_Å": {"H164–O79": 0.96}, "bonded_neighbours_Å": {"O79": "H164 0.96, Si124 1.66", "H164": "O79 0.96"}, "bader_charges_e": {"O79": -1.43, "H164": 0.58}, "homo_lumo_gap_eV": {"r²SCAN+rVV10": 6.59, "HSE06-D3(BJ)": 6.98}}, {"state": "the settled product", "bonded_neighbours_Å": {"Ta62": "O52 1.83, O67 1.90, O71 1.91, O47 1.92, H163 1.94", "Ta77": "O69 1.87, O68 1.90, O94 1.92, O67 1.94, O84 2.11, H163 2.05", "H163": "Ta62 1.94, Ta77 2.05"}, "bader_charges_e": {"Ta62": 2.9, "Ta77": 2.97, "H163": -0.55}, "gap_eV": {"r²SCAN+rVV10": 3.67, "HSE06-D3(BJ)": 4.68}, "dipole_e_Å": 0.5}], "vibrations_at_its_top": {"method": "r²SCAN+rVV10, harmonic, with imaginary wavenumbers written as negative", "moving_atoms": "C3H11OSi", "zero_point_energy_less_the_reactants_eV": 0.13, "wavenumbers_per_cm": [3196, 3128, 3116, 3103, 3093, 3085, 3032, 3020, 3011, 2081, 1558, 1461, 1453, 1448, 1445, 1442, 1436, 1284, 1270, 1266, 1252, 1095, 896, 869, 845, 844, 777, 750, 731, 693, 665, 638, 527, 470, 394, 317, 287, 265, 256, 223, 207, 196, 178, 154, 123, 103, 81, -122]}, "positions_Å": {"the saddle": "O47 7.71 9.37 12.53; O52 9.74 11.08 13.66; Ta62 8.33 10.04 14.27; O67 6.95 11.16 14.75; O68 6.94 13.44 16.36; O69 4.44 12.23 15.30; O71 8.56 8.28 14.94; Ta77 5.90 11.83 16.32; O79 8.94 10.45 16.20; O84 5.36 9.80 16.33; O94 5.32 12.06 18.12; Si124 10.31 10.53 17.14; C125 9.91 9.87 18.85; H126 9.82 8.78 18.86; H127 10.69 10.15 19.57; H128 8.97 10.29 19.22; C129 11.52 9.46 16.26; H130 12.54 9.57 16.60; H131 11.53 9.68 15.19; H132 11.25 8.41 16.38; C133 10.66 12.34 17.26; H134 10.81 12.77 16.27; H135 11.51 12.60 17.89; H136 9.77 12.83 17.69; H163 7.24 10.94 17.46; H164 7.97 10.76 16.89", "the surface after the step": "O47 7.64 9.50 12.36; O51 10.03 8.24 12.85; O52 9.89 11.08 13.75; Ta62 8.47 9.93 13.99; O67 7.31 11.08 14.80; O68 7.10 13.44 16.34; O69 4.67 12.11 15.21; O71 8.75 8.47 15.13; Ta77 6.18 11.76 16.33; O84 5.37 9.74 16.22; O94 5.46 12.04 18.05; H163 7.36 10.68 17.21"}}, {"sort": "the group's removal with the co-reactant", "equation": "C₃H₉Si* + H₂ → C₃H₁₀Si + H*", "reacting_bonds": {"where_the_path's_search_began": "with its hydrogen going to an O atom bonded to one Si and one Ta, for the third molecule that was tried", "bonds_to_form": ["Si98–H163", "H164–O95"], "bonds_to_break": ["H163–H164", "Si98–O95"]}, "outcome": "One saddle was found on the path. The product has a lower form, which a learned potential found and DFT relaxed, and the way to it wasn't calculated.", "values": [{"quantity": "barrier, from the bound molecule to the highest saddle", "eV": {"r²SCAN+rVV10": 2.34, "HSE06-D3(BJ)": 2.32, "optB88-vdW": 2.41, "rev-vdW-DF2": 2.31, "ωB97M-V": 2.48}, "agreement": "The slab's 5 methods with dispersion span 0.17 eV, or 7% of r²SCAN+rVV10's value."}, {"quantity": "energy of the highest saddle, from the reactants apart", "eV": {"r²SCAN+rVV10": 2.28, "HSE06-D3(BJ)": 2.25, "optB88-vdW": 2.31, "rev-vdW-DF2": 2.24, "ωB97M-V": 2.39}, "agreement": "The slab's 5 methods with dispersion agree on the sign, and span 0.15 eV, or 7% of r²SCAN+rVV10's value."}, {"quantity": "reaction energy with all the products on the surface, from the reactants apart", "eV": {"r²SCAN+rVV10": 0.91, "HSE06-D3(BJ)": 0.85, "optB88-vdW": 0.88, "rev-vdW-DF2": 0.85, "ωB97M-V": 0.88}, "agreement": "The slab's 5 methods with dispersion agree on the sign, and span 0.06 eV, or 7% of r²SCAN+rVV10's value."}, {"quantity": "reaction energy with the by-product in the gas, from the reactants apart", "eV": {"r²SCAN+rVV10": 1.45, "HSE06-D3(BJ)": 1.49, "optB88-vdW": 1.59, "rev-vdW-DF2": 1.26, "ωB97M-V": 1.59}, "agreement": "The slab's 5 methods with dispersion agree on the sign, and span 0.33 eV, or 23% of r²SCAN+rVV10's value."}, {"quantity": "the same, with the product in its settled form", "eV": {"r²SCAN+rVV10": 1.33, "HSE06-D3(BJ)": 1.31, "optB88-vdW": 1.4, "rev-vdW-DF2": 1.09, "ωB97M-V": 1.45}, "agreement": "The slab's 5 methods with dispersion agree on the sign, and span 0.36 eV, or 27% of r²SCAN+rVV10's value."}, {"quantity": "desorption energy of the by-product, which includes the surface's relaxation afterwards, with no barrier searched for", "eV": {"r²SCAN+rVV10": 0.54, "HSE06-D3(BJ)": 0.64, "optB88-vdW": 0.72, "rev-vdW-DF2": 0.41, "ωB97M-V": 0.71}, "agreement": "The slab's 5 methods with dispersion agree on the sign, and span 0.31 eV, or 57% of r²SCAN+rVV10's value."}], "states": [{"state": "the saddle", "is": "a saddle", "energy_eV": 2.28, "lengths_Å": {"Si98–H163": 1.82, "H164–O95": 1.12, "H163–H164": 1.15, "Si98–O95": 1.82}, "angles_deg": {"H164–H163–Si98": 76, "O95–Si98–H163": 71, "H163–H164–O95": 137, "Si98–O95–H164": 77}, "imaginary_wavenumber_per_cm": 1004, "bonded_neighbours_Å": {"O95": "H164 1.12, Si98 1.82, Ta76 2.04", "Si98": "H163 1.82, O95 1.82, C99 1.88, C107 1.90, C103 1.90", "H163": "Si98 1.82", "H164": "O95 1.12"}, "bader_charges_e": {"O95": -1.39, "Si98": 2.97, "H163": -0.58, "H164": 0.5}, "gap_eV": {"r²SCAN+rVV10": 2.37, "HSE06-D3(BJ)": 3.2}, "dipole_e_Å": 0.39}, {"state": "the path's end", "is": "a minimum", "energy_eV": 0.91, "lengths_Å": {"Si98–H163": 1.5, "H164–O95": 0.97, "H163–H164": 2.35, "Si98–O95": 2.98}, "bonded_neighbours_Å": {"O95": "H164 0.97, Ta76 1.92", "Si98": "H163 1.50, C107 1.87, C99 1.88, C103 1.88", "H163": "Si98 1.50", "H164": "O95 0.97"}, "bader_charges_e": {"O95": -1.19, "Si98": 2.89, "H163": -0.72, "H164": 0.61}, "gap_eV": {"r²SCAN+rVV10": 3.75, "HSE06-D3(BJ)": 4.84}, "dipole_e_Å": 0.51}, {"state": "the surface after the step", "is": "a minimum", "lengths_Å": {"H164–O95": 0.96}, "bonded_neighbours_Å": {"O95": "H164 0.96, Ta76 1.92", "H164": "O95 0.96"}, "bader_charges_e": {"O95": -1.18, "H164": 0.6}, "gap_eV": {"r²SCAN+rVV10": 3.73, "HSE06-D3(BJ)": 4.83}, "band_edges_from_the_vacuum_eV": {"r²SCAN+rVV10": {"highest_filled": -6.34, "lowest_empty": -2.61}, "HSE06-D3(BJ)": {"highest_filled": -7.08, "lowest_empty": -2.25}}, "dipole_e_Å": 0.57}, {"state": "the settled product", "bonded_neighbours_Å": {"O95": "H164 0.96, Ta76 1.93", "H164": "O95 0.96"}, "bader_charges_e": {"O95": -1.2, "H164": 0.61}, "gap_eV": {"r²SCAN+rVV10": 3.74, "HSE06-D3(BJ)": 4.84}, "dipole_e_Å": 0.54}]}], "rates": {"about": "Rates are by transition-state theory, from each named method's energies on r²SCAN+rVV10's structures, with a value for each temperature. The spread is the range of the methods' logarithms. rev-vdW-DF2 and optB88-vdW are close kin, so their agreement shows little. Gases are ideal, with their translation, rigid rotation, symmetry number and spin. Calculated vibrations are r²SCAN+rVV10's harmonic ones, of the whole molecule and of the surface's light atoms that it engages. A small imaginary one counts as real, and any under 50 cm⁻¹ is raised to that. Estimated vibrations come from a rule of ours, which turns a gas's rigid motions into soft vibrations and is fitted to calculated ones, so their prefactors are only typical ones. On 919 calculated states, most of them outside that fit, it misses the free energy's thermal part by 12% on average (about 13-fold in a rate at 280 °C), and by far more with bulky ligands, so it's shifted to match a like calculated state where there is one. Every site is taken to cover 0.2 nm², to match the calculated one, to ignore its neighbours and to trap each molecule that strikes it while it's empty. Desorption follows from that by detailed balance. “At once” marks a constant over kT/h, about 10¹³ s⁻¹, where this theory fails and no spread is given. A reaction's rate is how fast an unreacted site is converted for good, if that were its only reaction. A layer's group that leaves as a molecule counts as lost only once it's in the gas. The rate includes the wait for a molecule, so it can't exceed the collisions, and methods that all reach that limit may still differ on the barrier. Tunnelling, other conformers and a weakly bound molecule's free gliding are left out, so the spread isn't the whole error. These are single steps on an ideal face, and not rates of growth.", "celsius": [150, 250, 350, 450], "gas_pressure_Pa": 10, "log10_collisions_with_a_site_per_second": [5.3, 5.2, 5.2, 5.1], "the_whole_molecule": {"vibrations": "calculated", "entropy_of_adsorption_J_per_mol_K_at_250_C_and_1_bar": -61, "desorption": {"log10_prefactor_per_second_at_250_C": 12.2, "arrhenius_activation_energy_eV_at_250_C": {"optB88-vdW": 0.01}, "log10_rate_constant_per_second": {"r²SCAN+rVV10": [12.5, 12.5, 12.4, 12.3], "rev-vdW-DF2": [12.4, 12.4, 12.4, 12.3], "optB88-vdW": [12.1, 12.1, 12.1, 12.1], "HSE06-D3(BJ)": [12.4, 12.4, 12.3, 12.3], "ωB97M-V": [12.2, 12.2, 12.2, 12.2], "spread": [0.4, 0.4, 0.3, 0.2]}}, "log10_share_of_sites_taken_if_it_did_not_react": {"r²SCAN+rVV10": [-7.2, -7.2, -7.2, -7.2], "rev-vdW-DF2": [-7.2, -7.2, -7.2, -7.2], "optB88-vdW": [-6.8, -6.9, -6.9, -7.0], "HSE06-D3(BJ)": [-7.1, -7.1, -7.1, -7.1], "ωB97M-V": [-6.9, -7.0, -7.0, -7.0], "spread": [0.4, 0.3, 0.3, 0.2]}}, "reactions": [{"equation": "C₃H₉OSi* + H₂ → C₃H₁₀OSi + H*", "vibrations": "calculated", "over_its_transition_state_from_the_bound_molecule": {"log10_prefactor_per_second_at_250_C": 9.6, "arrhenius_activation_energy_eV_at_250_C": {"r²SCAN+rVV10": 1.58, "rev-vdW-DF2": 1.61, "optB88-vdW": 1.71, "HSE06-D3(BJ)": 1.52, "ωB97M-V": 1.78}, "log10_rate_constant_per_second": {"r²SCAN+rVV10": [-9.3, -5.7, -3.2, -1.5], "rev-vdW-DF2": [-9.6, -5.9, -3.5, -1.7], "optB88-vdW": [-10.8, -6.9, -4.3, -2.4], "HSE06-D3(BJ)": [-8.6, -5.1, -2.8, -1.1], "ωB97M-V": [-11.7, -7.6, -4.9, -2.9], "spread": [3.1, 2.5, 2.1, 1.8]}}, "log10_reverse_rate_constant_per_second": {"r²SCAN+rVV10": ["at once", "at once", "at once", "at once"], "rev-vdW-DF2": ["at once", "at once", "at once", "at once"], "optB88-vdW": ["at once", "at once", "at once", "at once"], "HSE06-D3(BJ)": [12.8, 12.9, 12.9, 12.9], "ωB97M-V": [12.3, 12.5, 12.6, 12.7]}, "desorption_of_its_by_product": {"log10_rate_constant_per_second": {"r²SCAN+rVV10": [12.8, "at once", "at once", "at once"], "rev-vdW-DF2": ["at once", "at once", "at once", "at once"], "optB88-vdW": ["at once", "at once", "at once", "at once"], "HSE06-D3(BJ)": [12.4, "at once", "at once", "at once"], "ωB97M-V": [12.8, "at once", "at once", "at once"]}}, "log10_chance_that_a_colliding_molecule_reacts_before_it_leaves": {"r²SCAN+rVV10": [-22.5, -18.3, -15.7, -13.9], "rev-vdW-DF2": [-22.4, -18.6, -16.0, -14.0], "optB88-vdW": [-23.4, -19.3, -16.5, -14.5], "HSE06-D3(BJ)": [-21.5, -17.5, -15.1, -13.4], "ωB97M-V": [-24.0, -19.8, -17.1, -15.0], "spread": [2.5, 2.3, 2.0, 1.6]}, "log10_rate_per_site_per_second_if_it_were_the_only_reaction": {"r²SCAN+rVV10": [-17.3, -13.1, -10.6, -8.7], "rev-vdW-DF2": [-17.2, -13.4, -10.8, -8.9], "optB88-vdW": [-18.2, -14.0, -11.3, -9.4], "HSE06-D3(BJ)": [-16.3, -12.3, -9.9, -8.2], "ωB97M-V": [-18.7, -14.6, -11.9, -9.9], "spread": [2.4, 2.3, 2.0, 1.7]}}, {"equation": "C₃H₉Si* + H₂ → C₃H₁₀Si + H*", "vibrations": "calculated and estimated", "over_its_transition_state_from_the_bound_molecule": {"log10_prefactor_per_second_at_250_C": 9.6, "log10_rate_constant_per_second": {"r²SCAN+rVV10": [-18.2, -12.9, -9.3, -6.7], "rev-vdW-DF2": [-17.8, -12.6, -9.0, -6.5], "optB88-vdW": [-19.0, -13.6, -9.9, -7.2], "HSE06-D3(BJ)": [-18.0, -12.7, -9.1, -6.6], "ωB97M-V": [-19.8, -14.2, -10.4, -7.7], "spread": [2.0, 1.6, 1.4, 1.2]}}, "log10_rate_per_site_per_second_if_it_were_the_only_reaction": {"r²SCAN+rVV10": [-25.4, -20.1, -16.5, -13.9], "rev-vdW-DF2": [-25.0, -19.7, -16.2, -13.6], "optB88-vdW": [-25.9, -20.5, -16.8, -14.1], "HSE06-D3(BJ)": [-25.1, -19.8, -16.3, -13.7], "ωB97M-V": [-26.8, -21.2, -17.4, -14.7], "spread": [1.8, 1.5, 1.2, 1.1]}}]}, "notes_on_the_results": {"doubts": ["The layer is crowded, in that its weakest molecule gains 0.4 eV less than a lone one in r²SCAN+rVV10. Any one molecule's loss can relieve that, so a fast loss may only thin the layer."]}, "run_times": ["r²SCAN+rVV10 relaxation, with the learned potential PET-MAD choosing the steps, 13 runs (149 to 164 atoms): 77 to 387 s each on 16 vCPUs (AMD EPYC, Intel Xeon).", "r²SCAN+rVV10 single point, with a search for lower electronic states, 19 runs (149 to 164 atoms): 178 to 252 s each on 16 vCPUs (AMD EPYC).", "r²SCAN+rVV10 relaxation of a molecule in the DFT code, with the learned potential PET-MAD choosing the steps, 3 runs (2 to 15 atoms): 13 to 51 s each on 8 vCPUs (AMD EPYC).", "r²SCAN+rVV10 single point of a molecule in the DFT code, with a search for lower electronic states, 3 runs (2 to 15 atoms): 18 to 52 s each on 8 vCPUs (AMD EPYC).", "search for the step's paths with the learned potential PET-MAD and D3(BJ), 2 runs (164 atoms): 1,997 to 3,685 s each on 32 vCPUs (AMD EPYC, Intel Xeon).", "r²SCAN+rVV10 search for saddles and their ends in the DFT code, with the learned potential PET-MAD choosing the steps, 2 runs (164 atoms): 1,251 to 1,477 s each on 16 vCPUs (AMD EPYC).", "anneals by molecular dynamics, and relaxations with a learned potential, and not DFT, 2 runs (149 to 150 atoms): 70 s each on one shared H100.", "rev-vdW-DF2 single point, with a search for lower electronic states, 3 runs (149 to 162 atoms): 99 to 108 s each on 16 vCPUs (AMD EPYC).", "optB88-vdW single point, with a search for lower electronic states, 3 runs (149 to 162 atoms): 76 to 103 s each on 16 vCPUs (AMD EPYC).", "HSE06-D3(BJ) single point, with a search for lower electronic states, 3 runs (149 to 162 atoms): 24 to 25 s each on one H200.", "ωB97M-V single point, with a search for lower electronic states, 3 runs (149 to 162 atoms): 54 to 63 s each on one H200.", "rev-vdW-DF2 single point of a molecule in the DFT code, with a search for lower electronic states, 3 runs (2 to 15 atoms): 10 to 42 s each on 8 vCPUs (AMD EPYC, Intel Xeon).", "optB88-vdW single point of a molecule in the DFT code, with a search for lower electronic states, 3 runs (2 to 15 atoms): 10 to 42 s each on 8 vCPUs (AMD EPYC, Intel Xeon).", "HSE06-D3(BJ) single point of a molecule in the DFT code, with a search for lower electronic states, 3 runs (2 to 15 atoms): 9 to 46 s each on 8 vCPUs (AMD EPYC).", "ωB97M-V single point of a molecule in the DFT code, with a search for lower electronic states, 3 runs (2 to 15 atoms): 25 to 116 s each on 8 vCPUs (AMD EPYC).", "rev-vdW-DF2 single points on 4 structures in the DFT code, with a search for lower electronic states, 2 runs (164 atoms): 380 to 405 s each on 16 vCPUs (AMD EPYC).", "optB88-vdW single points on 4 structures in the DFT code, with a search for lower electronic states, 2 runs (164 atoms): 373 to 378 s each on 16 vCPUs (AMD EPYC).", "HSE06-D3(BJ) single points on 4 structures in the DFT code, with a search for lower electronic states, 2 runs (164 atoms): 96 to 100 s each on one H200.", "ωB97M-V single points on 4 structures in the DFT code, with a search for lower electronic states, 2 runs (164 atoms): 199 to 209 s each on one H200.", "r²SCAN+rVV10 force constants by finite differences in the DFT code, 7 runs (149 to 164 atoms): 158 to 1,806 s each on 16 vCPUs (AMD EPYC, Intel Xeon).", "r²SCAN+rVV10 force constants by finite differences in the DFT code, 2 runs (2 to 15 atoms): 25 to 1,124 s each on 8 vCPUs (AMD EPYC, Intel Xeon)."]}